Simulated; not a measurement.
{"formula": "K4BiF", "space_group": "Cmcm", "property": "relaxed structure and formation energy", "method": {"name": "r²SCAN+rVV10", "program": "dft"}, "notes": ["A learned potential took the relaxation's first steps, and DFT finished it. No distortion of lower symmetry was looked for, except any that an order of spins or orbitals brings, so the crystal may be unstable against one.", "The values with spin–orbit coupling rest on a further run, with no atom moved. All the others leave it out.", "The hull is built from a list of measured and predicted phases of these elements, in the same method. Most of those were relaxed by a learned potential and then loosely by DFT, which in a few left the potential's cell as it was.", "Without spin–orbit coupling, which lowers free atoms of Tl, Pb, Bi and Po, the cohesive energy is too high.", "A label such as K1 counts that element's sites, in the structure's order.", "The formation energy is relative to bcc K, rhombohedral Bi and F₂ molecules.", "Our list of phases has no other structure of this formula, so none was compared.", "Its two gaps alone don't show whether spin–orbit coupling has inverted the bands.", "Without spin–orbit coupling, the gap in r²SCAN+rVV10 of a compound of Pb, Bi or Po can be far wider than the real one, as it is in PbTe and Bi₂Te₃.", "With spin–orbit coupling a gap in r²SCAN+rVV10 is usually too narrow, unless the bands are inverted, so it needn't be nearer the real one than the gap without."], "caution": "Some of these results are doubtful; see the notes after them.", "structure": {"cell": {"a": 5.78, "b": 18.428, "c": 7.475}, "sites": [["K", "4a", 0, 0, 0], ["K", "4c", 0, 0.4239, 0.25], ["K", "8f", 0, 0.1893, 0.5017], ["Bi", "4c", 0, 0.6259, 0.25], ["F", "4c", 0, 0.9058, 0.25]], "relaxed_in": "r²SCAN+rVV10", "before_relaxation": {"source": "a calculated one from the Alexandria database", "space_group": "Cmcm", "cell": {"a": 5.911, "b": 18.932, "c": 7.635}, "sites": [["K", "4a", 0, 0, 0], ["K", "4c", 0, 0.4237, 0.25], ["K", "8f", 0, 0.1889, 0.5023], ["Bi", "4c", 0, 0.6268, 0.25], ["F", "4c", 0, 0.9066, 0.25]]}}, "values": {"formation_energy_eV_per_atom": -1.316, "energy_above_hull_meV_per_atom": 11, "cohesive_energy_eV_per_atom": 2.5, "band_gap_eV": 0.6, "gap_is_direct": false, "least_direct_gap_eV": 0.68, "density_g_per_cm3": 3.21, "volume_Å3_per_atom": 33.18, "magnetic_order": "none", "formation_energy_with_spin_orbit_eV_per_atom": -1.307, "band_gap_with_spin_orbit_eV": 0.38, "least_direct_gap_with_spin_orbit_eV": 0.38, "dimensions_of_bonding": 3, "is_polar": false, "nearest_neighbours_Å": {"K–F": 2.55, "K–Bi": 3.64}, "neighbours": {"K1": "2 F at 2.55 Å (180° apart), 8 K (2 at 3.49, 4 at 3.72 and 2 at 3.74 Å) and 4 Bi at 4.15 Å", "K2": "2 F at 2.91 Å (167° apart), 4 K at 3.72 Å and 3 Bi (1 at 3.72 and 2 at 3.85 Å)", "K3": "1 F at 2.55 Å, 5 K at 3.49 to 3.76 Å and 3 Bi (2 at 3.64 and 1 at 3.88 Å)", "Bi": "13 K at 3.64 to 4.15 Å", "F": "6 K (4 at 2.55 and 2 at 2.91 Å) [FK₆ octahedron, uneven bonds, angles 86 to 95°]"}, "lowest_mixture_of_other_formulas": [{"formula": "K3Bi", "space_group": "P6_3/mmc", "share_of_atoms": 0.667, "formation_energy_eV_per_atom": -0.507, "structure_is_from": "the Materials Project"}, {"formula": "KF", "space_group": "Fm-3m", "share_of_atoms": 0.333, "formation_energy_eV_per_atom": -2.967, "structure_is_from": "the Materials Project"}], "energy_above_that_mixture_meV_per_atom": 11}, "notes_on_the_results": {"notes": ["With a gap as narrow as this crystal's, r²SCAN+rVV10 can put the wrong valley lowest, as it does in Ge.", "The relaxed crystal is itself among the listed phases, one from Alexandria.", "No moments survive from a start with parallel spins.", "The band gap is indirect, from the zone-boundary point k = (0, 1, 0) to Γ. The least direct gap lies at Γ. Here k is in the reciprocal axes of the conventional cell."], "on_the_method": {"known_error": "On compounds with a large volume per atom in our tests, it missed measured formation enthalpies by 0.06 eV per atom and volumes by 1.7% on average. Its competing phases and elements may have used any of our builds. Put on one zero, their energies agreed within 0.13 meV per atom in nine of ten, but about one magnetic run in fifty ended in another state."}}, "run_times": {"relaxation_and_ground_state": ["The learned potential PET-MAD, first guess at the structure, which DFT may not use (12 atoms): 13 s on 4 vCPUs (AMD EPYC).", "r²SCAN+rVV10 single point, 3 runs (12 atoms): from 16 s (36 k-points) to 24 s (120 k-points) on 4 vCPUs (Intel Xeon), summing to 58 s.", "r²SCAN+rVV10 relaxation (12 atoms, 48 k-points, 5 steps): 7 s on 16 vCPUs (AMD EPYC).", "r²SCAN+rVV10 single point with band energies, 2 runs (12 atoms, 72 k-points): 10 s (bands at 82 k-points) and 13 s (bands at 16 k-points) on 16 vCPUs.", "r²SCAN+rVV10+SOC single point with band energies, 2 runs (12 atoms, 36 k-points): 11 s (bands at 12 k-points) and 19 s (with a search for the band edges over many further k-points) on 16 vCPUs.", "Together these used 21 vCPU-minutes."]}}